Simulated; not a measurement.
{"formula": "PaHSeCl", "space_group": "R3m", "property": "one free layer's structure and bands, and the energy to peel it off the crystal", "method": {"name": "r²SCAN+rVV10", "program": "dft", "known_error": "Layers with moments or a Hubbard U are all but untested against measurement, and in our tests of r²SCAN+rVV10 on others its exfoliation energies lay within the wide scatter of measurements for three crystals and 35% under the one measurement for a fourth, and of gapless layers only graphene has been compared, whose work function it put 0.3 eV too low."}, "notes": ["The layer is polar, so its work functions are for its lower face and then its upper one, by the heights in its structure.", "The layer's values leave out spin–orbit coupling.", "The free layer keeps the order of spins that it has within the crystal, and no other was tried.", "r²SCAN can give a metal moments that the real one lacks, so the layer's may be false, and so may the bands that it has with them.", "With f moments and little or no gap, the free layer can settle with other f orbitals filled than the crystal has, which isn't checked directly, and which probably made an exfoliation energy about 75% too large in one test.", "The shortest contact between the crystal's layers is Se–Cl.", "The layer was relaxed with about 14 Å of vacuum between its images, keeping its symmetry, and wasn't tested for distortions or unstable vibrations. Its cell is converged to about 0.3% by its stress, with any steps made between relaxations in fixed cells.", "The space group and the ground state are the bulk crystal's, as are the sizes of the errors in the later notes, though their warnings about the method hold for the layer too.", "The remaining notes are on the crystal's structure and ground state.", "Few compounds of Pa have been made, so a missing competing phase is likelier than usual.", "A partly filled 5f shell has several states in r²SCAN, and a calculation can end in one that is up to 0.1 eV per atom above the lowest, with another gap and another ranking of the magnetic orders.", "r²SCAN puts the filled 5f levels of protactinium too high and the empty ones too low, which can close a gap, and then makes its magnetic order unreliable.", "r²SCAN+rVV10 can give a metal moments that are too large, or that the real one lacks, and can choose the wrong order."], "caution": "The crystal's structure or ground state is in some doubt; see the notes after the results.", "structure": {"free_layer": {"layer_group_in_its_standard_setting": "p3m1", "cell": {"a": 3.89, "b": 3.89, "gamma": 120.0}, "columns": ["element", "x", "y", "height_Å", "moment_within_its_sphere_μB"], "atoms": [["Pa", 0.3333, 0.6667, 0.054, 0.73], ["H", 0.6667, 0.3333, -0.069, 0.02], ["Se", 0.0, 0.0, 1.792, -0.04], ["Cl", 0.0, 0.0, -1.792, -0.01]], "relaxed_in": "r²SCAN+rVV10"}, "bulk_crystal": {"cell": {"a": 3.89, "c": 19.653}, "sites": [["Pa", "3a", 0, 0, 0], ["H", "3a", 0, 0, 0.3282], ["Se", "3a", 0, 0, 0.7559], ["Cl", "3a", 0, 0, 0.5746]], "relaxed_in": "r²SCAN+rVV10", "starting_structure": "a calculated one from the Alexandria database"}}, "values": {"exfoliation_energy_meV_per_Å2": 17.7, "exfoliation_energy_meV_per_atom": 58, "layer_band_gap_eV": 0.0, "layer_states_at_fermi_level_per_eV_per_atom": null, "layer_gap_of_one_spin_eV": 2.76, "layer_work_function_eV": [3.9, 4.97], "layer_step_in_vacuum_level_eV": 1.07, "layer_magnetic_order": "ferromagnetic", "layer_net_moment_μB_per_formula_unit": 1.0, "layer_thickness_between_outermost_nuclei_Å": 3.58, "layer_strain_when_freed_percent": 0.0, "layer_spacing_in_the_crystal_Å": 6.55, "shortest_contact_between_layers_Å": 3.74}, "ground_state": {"method": "r²SCAN+rVV10", "program": "dft", "energy_above_hull_meV_per_atom": 26, "magnetic_order": "ferromagnetic", "kind_of_order_is_decided_in_this_method": false}, "notes_on_the_results": {"notes": ["No value is given for the layer's states at the Fermi level, since the states vary too steeply with energy there for an average to describe them.", "The layer is a half-metal, whose Fermi level lies in the gap of one spin.", "The remaining notes are on the crystal's structure and ground state.", "The ground state's moments on protactinium are the spins alone, without the orbital moments that spin–orbit coupling brings. The real moments on protactinium, and their order, may be quite different, or they may vanish.", "The magnetic order is undecided, since the lowest states are too close to rank with confidence."]}, "run_times": {"this_property": ["r²SCAN+rVV10 single point, 5 runs (4 atoms, 1,960 k-points, spin-polarised): 14 to 45 s each on 16 vCPUs, summing to 2.3 min.", "r²SCAN+rVV10 single point, 2 runs (4 atoms, 196 k-points, spin-polarised, cell with vacuum): 18 to 23 s each on 4 vCPUs (Intel Xeon).", "r²SCAN+rVV10 relaxation in a fixed cell, 3 runs (4 atoms, spin-polarised): from 9 s (196 k-points, cell with vacuum, 4 steps) to 17 s (196 k-points, cell with vacuum, 5 steps) on 16 vCPUs, summing to 42 s.", "r²SCAN+rVV10 single point with band energies (4 atoms, 196 k-points, bands at 115 k-points, spin-polarised, cell with vacuum): 19 s on 16 vCPUs (Intel Xeon).", "r²SCAN+rVV10 single point with band energies (4 atoms, 196 k-points, bands at 44 k-points, spin-polarised, cell with vacuum): 41 s on 4 vCPUs (Intel Xeon).", "Together these used 59 vCPU-minutes."]}}